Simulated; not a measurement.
{"formula": "ZrSe", "space_group": "Pnma", "property": "Raman spectrum", "method": {"name": "harmonic modes at Γ, from force constants by perturbation theory in r²SCAN", "program": "The DFT code, with our own scripts for the modes and their symmetries", "known_error": "In our tests on 8 metals, half of 23 measured Raman lines were met within 2.1%, but three were 13 to 15% off."}, "notes": ["Only a few kinds of bond are examined in naming a mode's motion, so it may also stretch others.", "The lines' areas aren't calculated.", "The k-points can move a metal's low modes far: in our tests a denser mesh raised one by half in one metal, and made a large imaginary one real in another."], "caution": "Some of these results are doubtful; see the notes after them.", "values": {"lines_allowed_by_symmetry": 12, "strongest_line_cm-1": null, "strongest_line_percent_of_area": null, "strongest_line_efficiency_1e-9_per_cm_per_sr": null, "total_efficiency_1e-9_per_cm_per_sr": null, "lines": [{"frequency_cm-1": 105, "symmetry": "B1g", "kinetic_energy_and_motion": "Zr 54%, Se 46%"}, {"frequency_cm-1": 125, "symmetry": "Ag", "kinetic_energy_and_motion": "Se 69%, Zr 31%"}, {"frequency_cm-1": 138, "symmetry": "B2g", "kinetic_energy_and_motion": "Se 61%, Zr 39%"}, {"frequency_cm-1": 152, "symmetry": "Ag", "kinetic_energy_and_motion": "Se 67%, Zr 33%"}, {"frequency_cm-1": 155, "symmetry": "B3g", "kinetic_energy_and_motion": "Zr 98%"}, {"frequency_cm-1": 161, "symmetry": "B3g", "kinetic_energy_and_motion": "Se 98%"}, {"frequency_cm-1": 189, "symmetry": "B2g", "kinetic_energy_and_motion": "Se 74%, Zr 26%"}, {"frequency_cm-1": 196, "symmetry": "Ag", "kinetic_energy_and_motion": "Zr 75%, Se 25%"}, {"frequency_cm-1": 197, "symmetry": "B1g", "kinetic_energy_and_motion": "Se 54%, Zr 46%; stretches Zr–Se"}, {"frequency_cm-1": 212, "symmetry": "B2g", "kinetic_energy_and_motion": "Zr 73%, Se 27%"}, {"frequency_cm-1": 228, "symmetry": "B2g", "kinetic_energy_and_motion": "Zr 61%, Se 39%; stretches Zr–Se"}, {"frequency_cm-1": 230, "symmetry": "Ag", "kinetic_energy_and_motion": "Zr 60%, Se 40%; stretches Zr–Se"}], "optical_modes_by_where_symmetry_allows_them": {"Raman": "4Ag + 2B1g + 4B2g + 2B3g", "infrared": "3B1u + B2u + 3B3u", "neither Raman nor infrared": "2Au"}}, "structure": {"cell": {"a": 7.129, "b": 3.555, "c": 6.483}, "sites": [["Zr", "4c", 0.0063, 0.25, 0.2005], ["Se", "4c", 0.2187, 0.25, 0.5763]], "relaxed_in": "r²SCAN", "starting_structure": "a guess, made by putting other elements into a known structure and scaling its cell"}, "ground_state": {"method": "r²SCAN", "program": "dft", "energy_above_hull_meV_per_atom": 82, "magnetic_order": "none"}, "notes_on_the_results": {"notes": ["In r²SCAN the crystal has no gap, so any laser would be in resonance.", "A separate calculation of its harmonic spectrum, by frozen waves, found no imaginary mode at its own wavevectors.", "The remaining notes are on the crystal's structure and ground state.", "The crystal lies 82 meV per atom above another structure of this formula, one from the Materials Project in space group P-6m2."]}, "run_times": {"this_property": ["r²SCAN DFPT Γ-point phonons with their ground state (8 atoms, 500 k-points): 9.3 min on 16 vCPUs (Intel Xeon)."]}}